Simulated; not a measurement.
{"formula": "RbNpSn2Br8", "space_group": "P2/m", "property": "relaxed structure and formation energy", "method": {"name": "r²SCAN+U (U = 1 eV on Np)", "program": "dft", "known_error": "On 18 oxides and halides of Np and Pu in our tests, each left out of the fit of its elements' energies, it missed measured formation enthalpies by 0.04 eV per atom on average, but, partly against estimated enthalpies, it put some halides 0.05 to 0.27 too low."}, "notes": ["A learned potential took the relaxation's first steps, and DFT finished it. No distortion of lower symmetry was looked for, except any that an order of spins or orbitals brings, so the crystal may be unstable against one.", "The values with spin–orbit coupling rest on a further run, with no atom moved and the spins started along c. All the others leave it out.", "The hull is built from a list of measured and predicted phases of these elements, in the same method. Most of those were relaxed by a learned potential and then loosely by DFT, which in a few left the potential's cell as it was.", "The energies of the metals with a U, and of O₂, F₂ and Cl₂, each have a shift that is fitted to measured formation enthalpies.", "In our tests on halides, partly against estimated enthalpies, the method favoured trivalent Np too much, by up to 0.25 eV per atom, which bears on the energy above the hull.", "A label such as Br1 counts that element's sites, in the structure's order.", "The formation energy is relative to bcc Rb, Np's fitted energy, grey Sn and solid Br₂.", "Our list of phases has no other structure of this formula, so none was compared.", "The moments on neptunium are the spins alone, without the orbital moment, which opposes the spin and is usually as large or larger. The real moments on neptunium, and their order, may be quite different, or they may vanish.", "Neptunium has no stable isotope, so this crystal is radioactive.", "The formation energy isn't corrected for spin–orbit coupling.", "In our tests on NpO₂ and PuO₂, the gap in r²SCAN+U was 0.9 to 1.4 eV too narrow (against the measured gaps in McCleskey et al., J. Appl. Phys. 113, 013515, 2013).", "With spin–orbit coupling a gap in r²SCAN+U is usually too narrow, so it needn't be nearer the real one than the gap without.", "r²SCAN+U can choose the wrong magnetic order, or give one to a crystal that really has none."], "caution": "Some of these results are doubtful; see the notes after them.", "structure": {"cell": {"a": 6.952, "b": 9.177, "c": 7.174, "beta": 91.19}, "sites": [["Rb", "1a", 0, 0, 0], ["Np", "1b", 0, 0.5, 0], ["Sn", "2l", 0.5, 0.246, 0.5], ["Br", "2m", 0.2704, 0, 0.6174], ["Br", "2n", 0.2406, 0.5, 0.6686], ["Br", "4o", 0.2584, 0.2797, 0.1538]], "relaxed_in": "r²SCAN+U (U = 1 eV on Np)", "before_relaxation": {"source": "a calculated one from the Alexandria database", "space_group": "P2/m", "cell": {"a": 6.994, "b": 9.256, "c": 7.25, "beta": 91.14}, "sites": [["Rb", "1a", 0, 0, 0], ["Np", "1b", 0, 0.5, 0], ["Sn", "2l", 0.5, 0.2472, 0.5], ["Br", "2m", 0.2732, 0, 0.6193], ["Br", "2n", 0.2449, 0.5, 0.6777], ["Br", "4o", 0.2504, 0.2829, 0.1592]]}}, "values": {"formation_energy_eV_per_atom": -1.361, "energy_above_hull_meV_per_atom": 68, "band_gap_eV": 2.22, "gap_is_direct": false, "least_direct_gap_eV": 2.31, "density_g_per_cm3": 4.35, "volume_Å3_per_atom": 38.14, "magnetic_order": "ferromagnetic", "kind_of_order_is_decided_in_this_method": false, "net_moment_μB_per_formula_unit": 4.0, "band_gap_with_spin_orbit_eV": 1.93, "dimensions_of_bonding": 3, "is_polar": false, "nearest_neighbours_Å": {"Sn–Br": 2.9, "Np–Br": 2.91, "Rb–Br": 3.31}, "neighbours": {"Rb": "6 Br (4 at 3.31 and 2 at 3.36 Å) [RbBr₆ octahedron, angles 78 to 102°]", "Np": "6 Br (4 at 2.91 and 2 at 2.94 Å) [NpBr₆ octahedron]", "Sn": "6 Br (2 at 2.90, 2 at 2.99 and 2 at 3.20 Å) [SnBr₆ octahedron, uneven bonds, angles 78 to 98°]", "Br1": "2 Sn at 2.90 Å (102° apart) and 1 Rb at 3.36 Å", "Br2": "1 Np at 2.94 Å and 2 Sn at 3.20 Å", "Br3": "1 Np at 2.91 Å, 1 Sn at 2.99 Å and 1 Rb at 3.31 Å"}, "lowest_mixture_of_other_formulas": [{"formula": "RbSn2Br5", "space_group": "I4/mcm", "share_of_atoms": 0.667, "formation_energy_eV_per_atom": -1.155, "structure_is_from": "the Materials Project"}, {"formula": "NpBr3", "space_group": "P6_3/m", "share_of_atoms": 0.333, "formation_energy_eV_per_atom": -1.975, "structure_is_from": "the Materials Project"}], "energy_above_that_mixture_meV_per_atom": 68}, "notes_on_the_results": {"notes": ["The lowest orders that were compared lie within 1 meV per magnetic atom of each other, so in this method the crystal would order only below about 10 K, if at all, unless other pairs of spins couple more strongly.", "Through its 6 Br, Np shares corners with 8 Sn. Through its 6 Br, Sn shares edges with 2 Sn, and corners with 4 Np. That count leaves out Rb.", "The magnetic order is undecided, since the lowest states are too close to rank with confidence.", "The gap depends on the order: in r²SCAN+U and on the same k-points, another state, with opposed spins and no net moment, has a gap that is 0.13 eV wider.", "Occupations of the f shells' natural orbitals, out of 1 for each spin, with U = 1 eV on Np: Np, majority 1.00 × 3, 0.99, 0.04 × 2, 0.01 and minority 0.04, 0.03 × 2, 0.01 × 3, 0.00. These 5f orbitals are found without spin–orbit coupling, which would mix them, so the real states are combinations of them.", "The electrons with a U may settle in several states, and this is the lowest that a search found in this cell.", "The band gap is indirect, from the zone-boundary point k = (0.5, 0.5, 0) to the zone-boundary point k = (0.5, 0, 0). Both edges of the gap belong to the majority spin. The least direct gap within one spin lies at the zone-boundary point k = (0.5, 0, 0). Here k is in the reciprocal axes of the conventional cell."]}, "run_times": {"relaxation_and_ground_state": ["The learned potential PET-OMat, first guess at the structure, which DFT may not use (12 atoms): 10 s on 4 vCPUs (AMD EPYC).", "r²SCAN+U single point, 13 runs (spin-polarised): from 31 s to 2.9 min (both of those: 12 atoms, 12 k-points, light settings) on 4 vCPUs (Intel Xeon), summing to 14 min.", "r²SCAN+U search for the lowest filling of the orbitals, 2 runs (12 atoms, 8 k-points, spin-polarised, light settings): 48 s to 4.2 min each on 4 vCPUs (Intel Xeon).", "r²SCAN+U relaxation, 4 runs (spin-polarised): from 1.8 min (12 atoms, 96 k-points, 2 steps) to 5.7 min (24 atoms, 48 k-points, 2 steps) on 16 vCPUs (Intel Xeon), summing to 14 min.", "r²SCAN+U single point with band energies, 4 runs (12 atoms, spin-polarised): from 25 s (16 k-points, bands at 15 k-points) to 71 s (96 k-points, bands at 10 k-points) on 16 vCPUs (Intel Xeon), summing to 3.6 min.", "r²SCAN+U+SOC single point with band energies, 2 runs (12 atoms, 16 k-points): 3.6 min (bands at 15 k-points) and 27 min (with a search for the band edges over many further k-points) on 16 vCPUs (Intel Xeon).", "Together these used 14 vCPU-hours."]}}